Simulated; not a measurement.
{"formula": "CdZnS2", "space_group": "Cm", "property": "spin–orbit splittings at the band edges", "method": {"name": "r²SCAN with spin–orbit coupling", "program": "dft", "known_error": "In our tests on 11 semiconductors with no atom heavier than tellurium, r²SCAN's split-off energies were typically 5% under the measured ones (in Carrier and Wei, arXiv:cond-mat/0403409), while its gaps are usually too narrow, and its spin splittings have had only one test against measurement (Sakano et al., arXiv:1205.3005)."}, "notes": ["The bands, and so the gap, were made self-consistent with spin–orbit coupling, with no atom moved.", "The remaining notes are on the crystal's structure and ground state.", "The gap in r²SCAN is typically 20 to 30% too narrow, by our tests."], "structure": {"cell": {"a": 13.169, "b": 3.954, "c": 6.942, "beta": 99.64}, "sites": [["Cd", "2a", 0, 0, 0], ["Cd", "2a", 0.2431, 0, 0.7322], ["Zn", "2a", 0.4918, 0, 0.4828], ["Zn", "2a", 0.7483, 0, 0.245], ["S", "2a", 0.1955, 0, 0.0718], ["S", "2a", 0.4381, 0, 0.7856], ["S", "2a", 0.6717, 0, 0.5258], ["S", "2a", 0.9286, 0, 0.3181]], "relaxed_in": "r²SCAN", "starting_structure": "a calculated one from the Alexandria database"}, "values": {"r²SCAN_gap_without_the_coupling_eV": 1.94, "r²SCAN_gap_with_the_coupling_eV": 1.93, "valence_top_at": "Γ", "conduction_bottom_at": "Γ", "valence_spin_splitting_meV": 0, "valence_spin_splitting_coefficient_α_eV_Å": "under 0.05", "conduction_spin_splitting_meV": 0, "conduction_spin_splitting_coefficient_α_eV_Å": "under 0.05"}, "ground_state": {"method": "r²SCAN", "program": "dft", "energy_above_hull_meV_per_atom": 14, "magnetic_order": "none"}, "notes_on_the_results": {"notes": ["Without the coupling, the valence edge at Γ has three levels within 93 meV. With it, the second pair of levels there lies 53 meV lower than the first, and the third 110 meV lower. The closest fit to one threefold level has a split-off energy of 50 meV. That doesn't count as a value, since unrelated levels can fit so small an energy by chance.", "Without the coupling, the conduction edge isn't a threefold level that lies clear of the other bands, so it gets no split-off energy.", "Spins at the valence edge: the band's two branches lie within 1 meV of each other. Near Γ they have no splitting that is linear in k, or one with a coefficient under 0.05 eV Å. The fit gives about 0.027, which is too small to be resolved here.", "Spins at the conduction edge: the band's two branches lie within 1 meV of each other. Near Γ they have no splitting that is linear in k, or one with a coefficient under 0.05 eV Å. The fit gives about 0.007, which is too small to be resolved here.", "The remaining notes are on the crystal's structure and ground state.", "Another structure of this formula, one built by analogy in space group I-42d, lies 6 meV per atom below the crystal."]}, "run_times": {"this_property": ["r²SCAN+SOC single point with band energies (8 atoms, 60 k-points, with a search for the band edges over many further k-points): 25 s on 16 vCPUs (AMD EPYC)."]}}